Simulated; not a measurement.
{"formula": "HgFeF6", "space_group": "P-1", "property": "altermagnetism and spin splitting", "method": {"name": "r²SCAN+U (U = 2.5 eV on Fe)", "program": "dft", "known_error": "Its classing of a given order agreed with a second analysis for all 137 antiferromagnets in our tests, so it is as sure as the calculated order and structure."}, "notes": ["These values belong to the calculated collinear order, which may well not be the real one, and another order would have others.", "The values leave out spin–orbit coupling.", "The remaining notes are on the crystal's structure and ground state.", "In our tests on five chlorides and bromides, the gap in r²SCAN with a U was up to 1.5 eV too narrow. We have tested no fluoride, whose gap may be several eV too narrow.", "r²SCAN+U can choose the wrong magnetic order, or give one to a crystal that really has none.", "With a U, an order of the d orbitals can distort a crystal far more than it really does."], "caution": "The crystal's structure or ground state is in some doubt; see the notes after the results.", "structure": {"cell": {"a": 5.093, "b": 5.155, "c": 5.489, "alpha": 65.54, "beta": 67.44, "gamma": 61.76}, "sites": [["Hg", "1a", 0, 0, 0], ["Fe", "1h", 0.5, 0.5, 0.5], ["F", "2i", 0.1555, 0.4414, 0.7154], ["F", "2i", 0.2611, 0.8935, 0.2634], ["F", "2i", 0.466, 0.7044, 0.7114]], "relaxed_in": "r²SCAN+U (U = 2.5 eV on Fe)", "starting_structure": "a calculated one, made by putting other elements into a structure from the Materials Project or the Crystallography Open Database and relaxing it with the learned potential PET-OMat"}, "values": {"is_altermagnet": false, "largest_spin_moment_within_a_sphere_μB": 3.32}, "ground_state": {"method": "r²SCAN+U", "program": "dft", "energy_above_hull_meV_per_atom": 28, "magnetic_order": "antiferromagnetic", "kind_of_order_is_decided_in_this_method": false}, "notes_on_the_results": {"notes": ["In the calculated order, spins are parallel out to 5.09 Å, and opposed in all of the Fe–Fe pairs at 5.15 Å and in all at 5.26 Å. The real crystal's pattern can be another.", "It isn't an altermagnet, since a translation takes one spin's atoms to the other's, which makes the two spins' bands the same at every k-point. None of the orders that were searched is one.", "The remaining notes are on the crystal's structure and ground state.", "The crystal's relaxation began in space group R-3 with 8 atoms in the primitive cell, and didn't keep that symmetry.", "The magnetic order is undecided, since the lowest states are too close to rank with confidence.", "The gap depends on the order: in r²SCAN+U and on the same k-points, another state, with a net moment of 4.0 μB per formula unit, has a gap that is 0.31 eV narrower.", "Against the structure on which the magnetic orders were first compared, the lowest one's relaxation strains the crystal by up to 5.4% and shifts atoms by up to 0.17 Å."]}}